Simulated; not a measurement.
{"formula": "NaEuO2", "space_group": "C2/c", "property": "magnetic moments under pressure", "method": {"name": "r²SCAN, from cells of slightly less and more volume with the shape and atoms relaxed, at 0 K", "program": "dft", "known_error": "In our tests of r²SCAN on three strongly magnetic metals, the net moment's fall with pressure was within 12% of the measured one in two of them, but three times too small in YFe₂, and in 29 crystals whose d ln m/d ln V was 1 or more, another meta-GGA found no magnetic order in half, and typically differed by a factor of two in the rest."}, "notes": ["The remaining notes are on the crystal's structure and ground state.", "r²SCAN can make the volume of a compound of divalent Eu 5% too small. It also binds trivalent Eu too weakly, by about 0.6 eV for each Eu atom beyond its usual error, in our test against measurement.", "r²SCAN can choose the wrong magnetic order in a metal."], "caution": "Some of these results are doubtful; see the notes after them.", "values": {"log_moment_slope_with_log_volume": 0.06, "hydrostatic_bulk_modulus_GPa": 80.9}, "structure": {"cell": {"a": 6.694, "b": 13.545, "c": 6.068, "beta": 123.01}, "sites": [["Na", "4e", 0, 0.0566, 0.25], ["Na", "4e", 0, 0.8185, 0.25], ["Eu", "4e", 0, 0.3071, 0.25], ["Eu", "4e", 0, 0.5671, 0.25], ["O", "8f", 0.2091, 0.4368, 0.2086], ["O", "8f", 0.231, 0.3123, 0.7104]], "relaxed_in": "r²SCAN", "starting_structure": "a guess, made by putting other elements into another crystal's structure, and relaxing or resizing it with learned potentials"}, "ground_state": {"method": "r²SCAN", "program": "dft", "energy_above_hull_meV_per_atom": 0, "magnetic_order": "ferromagnetic"}, "notes_on_the_results": {"notes": ["With 2% less and more volume (steps of 0.02 in ln V), and the shape and atoms relaxed, in the same magnetic order, the pressure changes by +1.69 and −1.55 GPa, which is a bulk modulus of 80.9 GPa. Each 1% of volume changes a by 0.22%, b by 0.17% and c by 0.39%, and the angles too.", "The integral of the spin density's size, which is 1.60 μB per atom, changes by −0.11% when squeezed and by +0.12% when stretched, so d ln m/d ln V is 0.06. The net moment doesn't change.", "Its elastic constants didn't settle whether the structure is mechanically stable, and these results are for it with its symmetry kept.", "The remaining notes are on the crystal's structure and ground state.", "Its Eu has a moment of about 6 μB, which marks it as trivalent, or nearly so. The real trivalent ion has no moment in its ground state, since its orbital moment, which is left out here, cancels its spin. r²SCAN also puts its one empty majority-spin 4f level at or just above the Fermi level, which closes any real gap or makes it far too narrow.", "r²SCAN puts europium's filled 4f states too high, which often closes a gap, and then makes its magnetic order unreliable. In that functional the crystal's electrons nearly fill whole bands, so the real one may well be a semiconductor."]}, "run_times": {"this_property": ["r²SCAN relaxation in a fixed cell, 7 runs (16 atoms, 384 k-points, spin-polarised): from 74 s (1 step) to 2.9 min (2 steps) on 16 vCPUs (Intel Xeon), summing to 17 min."]}}